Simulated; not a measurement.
{"material": "an amorphous solid of 10.0% Ga, 15.0% Ge, 75.0% Se by atoms", "nominal_atomic_percent": {"Ga": 10.0, "Ge": 15.0, "Se": 75.0}, "how_its_cells_were_made": "A learned potential (a NEP) cooled 6 melts of about 100 atoms (starting temperature 1200 K) at 0.7 K/ps, under 0.3 GPa, and another, PET-MAD, annealed them. VASP, in r²SCAN+rVV10 without spin, then relaxed each glass's atoms and volume at 0 K. The melts were cooled under a load, which was chosen to bring six trial glasses near their measured densities. So fast a quench leaves more disorder than a real glass has, and the composition may really crystallise or unmix.", "cells": 6, "density": {"method": "The volume that VASP's r²SCAN+rVV10 gave after the learned potential's quench.", "known_error": "It was about 4% under the measured density in 32 chalcogenide glasses and films.", "g_per_cm3": 4.28}, "thermal_conductivity": {"method": "Calculated by the harmonic theory of Allen and Feldman, in r²SCAN+rVV10 without spin, by our plane-wave PAW DFT code. That relaxed each cell's atoms again at its volume, to 0.003 eV/Å, and found its force constants by perturbation theory, at 420 eV and Γ. They were interpolated to 4×4×4 wavevectors, with the long-ranged forces of the Born charges. Those forces are left out in cells 2, 3, 5 and 6, where the filled and empty levels at that k-point, which may be a defect's, lie within 0.5 eV, and the levels there are smeared by 0.05 eV. A mode's diffusivity sums its couplings to the others by the heat flux, and we gave that sum's delta function a Gaussian's standard deviation of 0.38 to 0.4 meV, which is four spacings of the lower half of the modes. The modes have Bose–Einstein statistics, and the structure is frozen at every temperature. Anharmonicity, the long free paths of sound waves, any electrons' heat and a film's interfaces are left out.", "known_error": "It usually reads low, and it failed its check on changes. For about 35 chalcogenide glasses and films at room temperature, it gave a median of about 0.75 of the measured value, and 0.6 to 1.15 for eight in ten. Most bulk selenides read about 0.7, as did Ge₂Sb₂Te₅, the best-measured film, while one laboratory's films and two Te-rich glasses mostly read high. It followed the changes among bulk Ge–Ga–Se glasses, but among like tellurides it did worse than assuming none. Other temperatures are unchecked, and many such glasses soften or crystallise below 600 K.", "numerical_tests": "In tests on about ten chalcogenide cells, another k-point moved the value at 300 K by up to 4%, and the recommended 500 eV by about 1% at most. Leaving out the Born charges' forces lowered it by 2 to 6%. VASP's force constants, with our own sum, gave 7% more in one cell. Twice the atoms moved GeSe₂'s by −1 ± 3%.", "cautions": ["Some of these results are doubtful; see the notes after them."], "at_300_k_w_per_m_k": 0.138, "its_standard_error_over_the_cells": 0.003, "by_cell_at_300_k_w_per_m_k": {"1": 0.124, "2": 0.142, "3": 0.143, "4": 0.136, "5": 0.141, "6": 0.143}, "thermal_diffusivity_at_300_k_mm2_per_s": 0.105, "by_temperature_w_per_m_k": {"100 K": 0.124, "150 K": 0.132, "200 K": 0.135, "250 K": 0.137, "300 K": 0.138, "400 K": 0.139, "500 K": 0.14, "600 K": 0.14}, "notes_on_the_results": {"cautions": ["In cell 6, some interpolated modes away from Γ are imaginary, and are left out."]}}, "minimum_thermal_conductivity": {"method": "Cahill and Pohl's formula, for comparison, with the speeds of sound from Voigt's averages of VASP's r²SCAN+rVV10 elastic constants. For those a learned potential proposed how the ions follow a strain.", "known_error": "It reads high. For about 35 chalcogenides, the value at 300 K was a median 1.3 times the measured one, and 1.1 to 2.1 for eight in ten. Such cells' Young's moduli average about 14% under the measured ones, so the speeds are probably a little low.", "longitudinal_and_transverse_speeds_km_per_s": [2.18, 1.19], "at_300_k_w_per_m_k": 0.26, "at_high_temperature_w_per_m_k": 0.26}, "thermodynamics": {"method": "Our harmonic sums over the same r²SCAN+rVV10 modes of our DFT code, at constant volume.", "known_error": "They weren't checked against measurements. They leave out anharmonicity, expansion, the glass transition and the configurational entropy.", "heat_capacity_j_per_g_k": {"100 K": 0.221, "150 K": 0.265, "200 K": 0.287, "250 K": 0.299, "300 K": 0.306, "400 K": 0.313, "500 K": 0.317, "600 K": 0.319}, "vibrational_entropy_at_300_k_j_per_k_and_mole_of_atoms": 40.8, "zero_point_energy_mev_per_atom": 27.4}, "vibrations": {"method": "Our sums over the same harmonic r²SCAN+rVV10 modes and Allen–Feldman diffusivities of our DFT code, with the cells pooled. A participation ratio is 1 where all atoms share a mode's energy equally.", "known_error": "They weren't checked against measurements. In four cells of various glasses, VASP's wavenumbers agreed within about 5 cm⁻¹ (root mean square). So small a cell describes the lowest band poorly, and overstates a localised mode's participation ratio.", "columns": ["per cent of the modes", "their mean diffusivity in mm²/s", "per cent of the conductivity at 300 K", "their mean participation ratio at Γ", "per cent of the infrared intensity at Γ, by the Born charges of cells 1 and 4"], "by_wavenumber_per_cm": {"0 to 20": [2.8, 0.436, 12.2, 0.37, 0.2], "20 to 40": [8.1, 0.275, 22.2, 0.45, 0.6], "40 to 60": [10.0, 0.203, 20.2, 0.45, 1.1], "60 to 80": [10.8, 0.15, 16.1, 0.45, 2.2], "80 to 100": [10.0, 0.112, 11.1, 0.42, 2.8], "100 to 120": [8.9, 0.08, 6.9, 0.37, 2.9], "120 to 140": [5.6, 0.055, 3.0, 0.3, 1.6], "140 to 160": [1.8, 0.015, 0.3, 0.11, 3.4], "160 to 180": [2.6, 0.01, 0.2, 0.09, 3.9], "180 to 200": [5.7, 0.015, 0.8, 0.13, 4.7], "200 to 220": [4.2, 0.011, 0.4, 0.1, 5.9], "220 to 240": [5.1, 0.018, 0.8, 0.13, 15.9], "240 to 260": [7.2, 0.029, 1.9, 0.18, 19.9], "260 to 280": [7.8, 0.028, 1.9, 0.18, 15.4], "280 to 300": [6.1, 0.025, 1.3, 0.14, 11.7], "300 to 320": [3.0, 0.019, 0.5, 0.1, 6.1], "320 to 340": [0.4, 0.005, 0.0, 0.04, 1.6]}}, "run_times": ["melt and quench on a learned NEP in LAMMPS, and an anneal on PET-MAD-S 1.6, 6 runs (100 atoms): 664 to 1,656 s each on 4 vCPUs (AMD EPYC, Intel Xeon).", "r²SCAN+rVV10 relaxation, perturbation theory with a field and Allen–Feldman sums in our DFT code, 2 runs (100 atoms): 3,708 to 5,054 s each on 16 vCPUs (AMD EPYC).", "r²SCAN+rVV10 relaxation, perturbation theory and Allen–Feldman sums in our DFT code, 4 runs (100 atoms): 3,128 to 3,878 s each on 16 vCPUs (AMD EPYC)."]}